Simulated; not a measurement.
{"step": "Ru(Me-amd)2(CO)2* → Ru(Me-amd)(CO)2* + Me-amd*", "covered_by": "C2H5*, 7 in the cell, or 4.4 a nm²", "abbreviations": {"Me-amd": "N,N'-dimethylacetamidinate, C4H9N2"}, "face": "Ru(0001)", "about": "Part of a network of reactions for the thermal atomic layer deposition of Ru on itself. The slab was cut from the crystal at rev-vdW-DF2's lattice (a = 2.711, c = 4.276 Å), and is 6.4 Å thick, with its lowest 50% of atoms held. In rev-vdW-DF2's tests of this slab with Cl, CO and an adatom, a finer k-mesh than the energies' moved an energy of adsorption by up to 0.01 eV (0.5%), a wider cell (where the site was the same) by 0.01 eV (0.6%), and more held layers by 0.07 eV (3.3%), where the percentages are of those energies' mean size.", "method": "Plane-wave PAW DFT in our DFT code. rev-vdW-DF2 made the structures and vibrations, from starts that learned potentials proposed, and r²SCAN+rVV10, optB88-vdW and RPBE are single points on those structures. optB88-vdW is close kin to rev-vdW-DF2, so their agreement shows little. RPBE has no dispersion, so it binds large fragments too weakly, to the slab and to each other. A star marks what is adsorbed. Energies are electronic, with no zero-point energy unless they say so. PET-MAD ran with D3 dispersion. The slab is Ru100, with its lowest 50 atoms held, in a cell of 1.59 nm² by 27.5 Å, with a dipole correction. Its k-mesh is 2×2 shifted for structures and 3×3 shifted for energies, which are extrapolated from a Gaussian smearing of 0.2 eV. Each energy had a search for lower electronic states. rev-vdW-DF2's also tested for a magnet, and the other methods have spin only where it found one. In a bond or a structure the slab's atoms are marked (s) and the layer's (l), and z is from the slab's highest atom under the layer alone. Atoms count as bonded within 1.22 times the sum of their covalent radii plus 0.1 Å, and hollows of different stacking aren't told apart. Wavenumbers are with the slab held still, so by the reduced mass the stretch of a bond to one of its atoms is too low, by up to about half where that atom is much the lighter. The layer is held still too, so the stretch of a heavy atom's bond to one of its light atoms can be several times too low. The layer's copies are spectators, and whatever the equation names is added to them. Every structure has that same count, which stay whole on the slab but are arranged anew, and its energy is taken against the layer alone, as its own search arranged it, which needn't be the lowest way. What is added can squeeze the spectators into the rest of a small cell, which can cost more than on a wide face at this coverage. Only a metal atom that is added, bare or in a complex, may bond to spectators, and not if one of its ligands is their like. Any other bond to one counts as another species, and so as another step. Whether such a layer would form, or last at a process's temperature, isn't tested here. Each reactant and product is at its lowest found, in a cell of its own with the whole layer. But Ru(Me-amd)2(CO)2* was sought by landing the free molecule, so a lower form may lie behind a barrier. A path may pass through such a form, and the values still count from the given one.", "the_layer_alone_in_rev-vdW-DF2": {"copies_by_their_bonds": {"C to 3 Ru; H to 1 Ru (×2)": 6, "C to 2 Ru; H to 1 Ru": 1}}, "search": "The learned potential PET-MAD began 32 scans, tried tops in 80 further arrangements of the spectators, and refined the lowest. A further search put DFT's top on the clean face among the spectators. DFT tried only the lowest few paths, and a lower one may exist. Moves between sites, of the spectators too, are taken to be faster than the step.", "known_errors": ["Against 15 barriers of small molecules on Ru, Rh, Ir and NiAl, derived from measurements (three are those of functionals that match molecular beams, one of them RPBE), the mean absolute error was 0.41 eV (46% of the mean size) in rev-vdW-DF2, 0.50 (55%) in r²SCAN+rVV10, 0.35 (39%) in optB88-vdW and 0.16 (18%) in RPBE. On average rev-vdW-DF2 put the 7 from the gas 0.56 eV (77%) too low, the 5 splittings on the surface 0.29 eV (31%) too low and the 3 recombinations 0.28 eV (22%) too high. In rev-vdW-DF2, 29 differences between them of over 0.2 eV (0.87 on average) were 58% off, and 86% had the right sign. So rev-vdW-DF2 missed our pass mark (0.2 eV and 25%, with differences under 50% off and 85% right in sign). RPBE met it. Trends between faces are barely tested. No measured case had a halogen, a precursor or a large ligand, or was on Mo or a silicide.", "In all 26 whole reactions that were checked against tabulated enthalpies (of metal halides, carbonyls and RuO₄), all four methods put the way from the gaseous precursor to the film too far uphill, by a mean 1.6 to 1.9 eV a molecule (47% to 57% of the mean size). Their spread doesn't show this error, and how it's shared among the steps is unknown.", "That check is of clean faces. Among spectators only two values were checked, water's binding among O on Ru and CO's barrier to burning among O on Rh (with 0.44 of a layer, against the measured 0.5), and the mean absolute error was 0.18 eV (20% of the mean size) in rev-vdW-DF2, 0.33 (37%) in r²SCAN+rVV10, 0.18 (21%) in optB88-vdW and 0.27 (30%) in RPBE. These are too few for a pass.", "A lower arrangement may exist. A fragment that is no step's reactant has seldom had such a start.", "Of 161 random states and tops on covered faces, a search twice as long from another seed found one lower by over 0.1 eV for 29 (18%), by 1.12 eV at most, and only a higher one for 25. It found one for 1 of the 2 that had none.", "In 14 random cases with no spin in the narrower cells, VASP's r²SCAN+rVV10 gave the saddles' heights over their two ends within 0.008 eV of this program's on average (1.0% of their mean size), and 0.04 eV at worst."], "outcome": "The top is a saddle that was converged on DFT's forces, with a negative curvature along its mode. DFT relaxations from its two sides gave the structures before and after it. Those could stop at 0.05 eV/Å, so either may be a shelf and no true minimum. It's the highest point of a path of several stages, not all of which DFT followed. The reactants are still whole on both sides of this saddle, so it only changes how they're bound. A further search went on from there towards the products, and its top lies 0.30 eV lower in rev-vdW-DF2.", "top_above_the_reactants_eV": {"covered": {"rev-vdW-DF2": 0.42, "r²SCAN+rVV10": 0.45, "optB88-vdW": 0.34, "RPBE": 0.42, "range": "0.11 eV, 27% of their mean size (0.11 eV without RPBE)"}, "clean": {"rev-vdW-DF2": 0.33, "r²SCAN+rVV10": 0.4, "optB88-vdW": 0.22, "RPBE": -0.04}}, "top_above_the_free_molecule_eV": {"covered": {"rev-vdW-DF2": -1.51, "r²SCAN+rVV10": -2.1, "optB88-vdW": -1.86, "RPBE": 3.13, "range": "5.23 eV, 243% of their mean size (0.59 eV without RPBE)", "signs": "differ, but only by RPBE's"}, "clean": {"rev-vdW-DF2": -4.39, "r²SCAN+rVV10": -5.13, "optB88-vdW": -4.39, "RPBE": -0.83}}, "rise_of_the_top_from_the_clean_face_eV": {"rev-vdW-DF2": 2.88, "r²SCAN+rVV10": 3.03, "optB88-vdW": 2.53, "RPBE": 3.96, "range": "1.43 eV, 46% of their mean size (0.50 eV without RPBE)", "signs": "agree"}, "entrance": "PET-MAD pressed the molecule through the layer onto the slab and lifted it off in several ways, and DFT relaxed only the highest point of the lowest one or two, with the height of its centre held and springs that keep its bonds from stretching far, which can raise it. A point whose layer then moved by over 0.8 Å is passed over, so the easiest way in may be lower. It lay 5.4 Å from the slab, and at 0.01 eV against the free molecule in rev-vdW-DF2. So no clear barrier over the gas was seen, but the potential may hide one further in. The layer moved by up to 0.7 Å in that relaxation, so a point further in may lie higher.", "rates": {"about": "By transition-state theory, at kT/h over the highest in free energy of the top and the two sides, with no tunnelling, diffusion or count of equivalent paths. Where two fragments meet, a constant is per site, and is to be multiplied by both coverages. The adsorbate's atoms vibrate harmonically on a rigid slab, with imaginary modes and those under 50 cm⁻¹ raised to that, which understates the entropy of what is loosely bound. They leave out the layer's own vibrations and the entropy of its arrangements. The products apart have no energy here, so no rise to them is counted.", "°C": [200, 300, 400], "forward": {"rev-vdW-DF2_zero_point_change_to_the_top_eV": -0.06, "rev-vdW-DF2_prefactor_over_the_top_at_300_°C_per_s": "2.6e+13", "log10_rate_constant_per_s": {"rev-vdW-DF2": [9.5, 10.2, 10.7], "r²SCAN+rVV10": [9.2, 10.0, 10.5], "optB88-vdW": [10.3, 10.9, 11.3], "RPBE": [9.5, 10.2, 10.7], "range": [1.1, 0.9, 0.8], "range_without_RPBE": [1.1, 0.9, 0.8]}}, "from_the_gas": {"about": "Of an ideal gas that is trapped at every collision, and then either leaves or takes this step, on 15 sites a nm². It assumes a free way to where the path begins, which may be a ready hole in the layer, so the real chance may be orders of magnitude lower.", "collisions_per_site_and_s_at_10_Pa": [4500.0, 4100.0, 3700.0], "log10_chance_per_collision_if_the_way_in_is_free": {"rev-vdW-DF2": [0.0, 0.0, -0.1], "r²SCAN+rVV10": [0.0, 0.0, 0.0], "optB88-vdW": [0.0, 0.0, 0.0], "RPBE": [-44.2, -38.4, -34.3], "range": [44.2, 38.4, 34.3], "range_without_RPBE": [0.0, 0.0, 0.1]}}}, "in_rev-vdW-DF2": {"apart": {"Ru(Me-amd)2(CO)2*": "Ru to 3 Ru; N to 1 Ru; C to 3 Ru (×2); O to 1 Ru (×2)"}, "along_the_path": {"before": {"eV_against_the_top_on_the_structures_mesh": -0.11, "parting_Ru1–N21_Å": 2.09, "bonded": "Ru to 3 Ru; N to 1 Ru; C to 3 Ru (×2); O to 1 Ru (×2)"}, "top": {"eV_against_the_top_on_the_structures_mesh": 0.0, "parting_Ru1–N21_Å": 2.11, "bonded": "Ru to 3 Ru; N to 1 Ru; C to 3 Ru (×2); O to 1 Ru (×2)"}, "after": {"eV_against_the_top_on_the_structures_mesh": -0.49, "parting_Ru1–N21_Å": 2.12, "bonded": "Ru to 3 Ru; N to 1 Ru; C to 3 Ru (×2); O to 1 Ru (×2)"}}, "at_the_top": {"bonds_to_the_slab_Å": {"Ru1–Ru(s)": [2.72, 2.75, 2.93], "N27–Ru(s)": [2.21], "C32–Ru(s)": [2.15, 2.16, 2.26], "O33–Ru(s)": [2.16], "C34–Ru(s)": [2.08, 2.16, 2.21], "O35–Ru(s)": [2.15]}, "own_bonds_Å": {"Ru1–N6": 2.1, "C2–N6": 1.44, "N6–C7": 1.33, "C7–C8": 1.5, "Ru1–N12": 2.17, "C7–N12": 1.33, "N12–C13": 1.44, "Ru1–N21": 2.11, "C17–N21": 1.45, "N21–C22": 1.3, "C22–C23": 1.5, "C22–N27": 1.38, "N27–C28": 1.45, "Ru1–C32": 2.02, "C32–O33": 1.26, "Ru1–C34": 2.01, "C34–O35": 1.27}, "bader_charge_e": -1.14, "bader_charges_e": {"Ru1": 1.0, "C2": 0.36, "N6": -1.1, "C7": 1.06, "C8": 0.01, "N12": -1.12, "C13": 0.37, "C17": 0.35, "N21": -1.13, "C22": 1.02, "C23": 0.01, "N27": -1.03, "C28": 0.32, "C32": 0.34, "O33": -1.08, "C34": 0.31, "O35": -1.08}, "work_function_eV": {"the_layer_alone": 3.65, "with_it": 3.23}, "wavenumbers_cm-1": "123i 55 58 60 72 85 91 102 105 122 135 143 154 159 175 186 191 195 200 214 233 249 256 264 292 298 315 332 335 350 361 366 371 381 409 414 431 479 487 534 539 560 562 585 608 784 788 937 942 989 1003 1019 1051 1054 1075 1077 1080 1084 1105 1121 1130 1137 1188 1281 1340 1341 1343 1353 1376 1379 1385 1388 1392 1395 1414 1417 1418 1424 1428 1437 1440 1444 1451 1453 1514 1548 1580 2728 2759 2867 2887 2901 2934 2941 2945 2948 2966 2986 2994 3007 3010 3050 3054 3056 3058", "to_the_nearest_spectators_Å": ["H16–H(l) 1.85", "H26–H(l) 2.02", "O33–H(l) 2.12"], "structure_Å": "Ru1 0.00 0.00 2.29; C2 -1.70 2.02 4.35; H3 -2.66 1.84 4.86; H4 -1.89 2.67 3.49; H5 -1.02 2.57 5.03; N6 -1.11 0.78 3.90; C7 -1.15 -0.35 4.59; C8 -1.93 -0.52 5.86; H9 -3.01 -0.60 5.64; H10 -1.79 0.35 6.52; H11 -1.61 -1.42 6.41; N12 -0.43 -1.29 3.99; C13 -0.56 -2.69 4.30; H14 -1.51 -2.92 4.81; H15 0.27 -3.06 4.92; H16 -0.55 -3.27 3.37; C17 1.90 1.49 4.39; H18 1.33 2.38 4.12; H19 2.95 1.78 4.55; H20 1.51 1.10 5.35; N21 1.75 0.50 3.35; C22 2.52 -0.54 3.23; C23 3.66 -0.82 4.18; H24 3.35 -0.64 5.22; H25 4.49 -0.13 3.96; H26 4.04 -1.84 4.09; N27 2.14 -1.42 2.23; C28 2.20 -2.82 2.63; H29 2.12 -2.97 3.72; H30 3.12 -3.34 2.26; H31 1.34 -3.36 2.17; C32 -1.69 -0.77 1.50; O33 -2.69 -1.28 2.07; C34 -0.17 1.81 1.44; O35 -0.25 2.94 2.01; Ru(s) -0.31 -1.40 -0.02; Ru(s) -1.68 1.01 0.11; Ru(s) 1.08 1.02 -0.02; Ru(s) 2.36 -1.31 0.04; Ru(s) -3.08 -1.35 -0.06; Ru(s) -0.31 3.40 -0.09; H(l) -0.73 -4.78 2.31; H(l) 4.99 -2.36 2.39; H(l) -3.70 -2.76 3.21"}}, "notes": ["Ru(Me-amd)2(CO)2* is bound differently on the clean face (Ru to 2 Ru; N to 1 Ru (×3); H to 1 Ru; N to 2 Ru; C to 1 Ru), so the two faces' values are of unlike states.", "The two faces' tops are bound in unlike ways, so their difference includes a change of path.", "Where a top lies below the reactants or the products, the barrier is only the rise to the higher of those.", "In RPBE the reactant lies above the free molecule at this structure, so barriers and rates from that state mean little there."], "run_times": ["a search for a fragment's layers with the learned potential PET-MAD (226 atoms): 10,704 s on 16 vCPUs (Intel Xeon).", "anneals by molecular dynamics, and relaxations with a learned potential, and not DFT (149 atoms): 93 s on one shared H100.", "relaxations with a learned potential, and not DFT (149 atoms): 5 s on one shared H100.", "rev-vdW-DF2 relaxation of a slab in our DFT code, 5 runs (149 atoms): 205 to 1,363 s each on 16 vCPUs (AMD EPYC, Intel Xeon).", "rev-vdW-DF2 single point on a slab in our DFT code, with a search for lower electronic states, 3 runs (149 atoms): 79 to 1,358 s each on 16 vCPUs (AMD EPYC, Intel Xeon).", "a search for a fragment's poses with the learned potential PET-MAD (135 atoms): 962 s on 16 vCPUs (AMD EPYC).", "a search for a step's saddles with the learned potential PET-MAD, 4 runs (135 to 184 atoms): 1,339 to 8,663 s each on 16 vCPUs (AMD EPYC, Intel Xeon).", "a search for a fragment's poses among spectators with the learned potential PET-MAD (184 atoms): 3,617 s on 16 vCPUs (Intel Xeon).", "rev-vdW-DF2 search for a saddle and its ends in our DFT code, with the learned potential PET-MAD choosing the steps, 2 runs (184 atoms): 2,887 to 5,202 s each on 16 vCPUs (AMD EPYC, Intel Xeon).", "r²SCAN+rVV10 single point on a slab in our DFT code, with a search for lower electronic states, 2 runs (149 to 184 atoms): 516 to 1,920 s each on 16 vCPUs (AMD EPYC, Intel Xeon).", "optB88-vdW single point on a slab in our DFT code, with a search for lower electronic states, 2 runs (149 to 184 atoms): 349 to 361 s each on 16 vCPUs (Intel Xeon).", "RPBE single point on a slab in our DFT code, with a search for lower electronic states, 2 runs (149 to 184 atoms): 115 to 362 s each on 16 vCPUs (AMD EPYC, Intel Xeon).", "a run of our DFT code that needed more memory (184 atoms): 401 s on 16 vCPUs (AMD EPYC).", "rev-vdW-DF2 single point on a slab in our DFT code, with a search for lower electronic states (184 atoms): 552 s on 32 vCPUs (AMD EPYC).", "rev-vdW-DF2 force constants of an adsorbate by finite differences in our DFT code, 6 runs (184 atoms): 1,496 to 4,206 s each on 16 vCPUs (AMD EPYC, Intel Xeon)."]}